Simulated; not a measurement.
{"formula": "BaNi6Ga4", "space_group": "P-6m2", "property": "optical response and colour of a metal", "method": {"name": "r²SCAN", "program": "dft", "known_error": "In our tests on 21 metals, its reflectance near 633 nm missed the measured one by 4 percentage points in the median, but by 19 to 28 in copper, TiN and AuAl₂, and in an earlier test by 38 in VN."}, "notes": ["The spectrum is that of independent particles, without local fields or spin–orbit coupling. The free electrons' damping isn't calculated, but taken as 0.1 eV. The transitions between bands are smeared by 0.1 eV, and their lifetimes, which would smooth peaks and dips, are left out.", "A reflectance is a flat surface's at normal incidence, and the colour is that of its mirror reflection in daylight. They and ε are means over polarisations. The film is free-standing and has that mean ε, and the sunlight is AM1.5G. The sphere is far smaller than the wavelength, and a value for a range is a mean over photon energy.", "The lowest plasmon is taken as the first energy at which ε₁ rises through zero with an ε₂ under 2, or under 5 if that zero is sharp. The strongest peak of energy loss can lie far higher. Over 8 eV ε₁ often grazes zero, so the plasmon can be many eV wide, and another zero could have counted. Its energy hasn't been tested against measurement."], "values": {"unscreened_plasma_energy_of_free_electrons_eV": 3.26, "polarisation_of_plasmon_and_onset": "none, as they are those of the mean ε", "lowest_plasmon_eV": 12.69, "interband_onset_eV": null, "reflectance_percent": {"450 nm": 46, "550 nm": 56, "633 nm": 58, "650 nm": 59}, "permittivity_at_633_nm": {"ε1": -4.9, "ε2": 18}, "interband_ε2": {"0.5 eV": 73, "0.75 eV": 51, "1 eV": 43, "1.25 eV": 35, "1.5 eV": 25, "2 eV": 18, "3 eV": 11, "5 eV": 6.8}, "plasmonic_quality_−ε1/ε2_at_633_nm": 0.27, "colour_CIELAB": {"L*": 79, "a*": -1, "b*": 8, "C*": 8}, "sunlight_absorbed_by_an_opaque_piece_percent": 40, "daylight_through_a_10_nm_film_percent": 27, "width_of_hyperbolic_range_eV": 0.0, "absorption_of_a_small_sphere_in_water_um2_per_um3": {"400 to 700 nm": 19, "700 to 1350 nm": 5.0}, "mean_interband_ε2_from_800_to_2500_nm": 44}, "structure": {"cell": {"a": 6.938, "c": 3.838}, "sites": [["Ba", "1a", 0, 0, 0], ["Ni", "3j", 0.5341, 0.4659, 0], ["Ni", "3k", 0.2122, 0.7878, 0.5], ["Ga", "1c", "1/3", "2/3", 0], ["Ga", "3k", 0.7951, 0.2049, 0.5]], "relaxed_in": "r²SCAN", "starting_structure": "a guess, made by putting other elements into a known structure and scaling its cell"}, "ground_state": {"method": "r²SCAN", "program": "dft", "energy_above_hull_meV_per_atom": 140, "magnetic_order": "none"}, "notes_on_the_results": {"notes": ["The free electrons' plasma energy is 3.26 eV (3.2 across c and 3.3 along c). The mean ε₁ first rises through zero at 3.11 eV, but with an ε₂ of 10 that is too damped to count as a plasmon. The lowest zero that is sharp, or has little loss, is the plasmon at 12.69 eV.", "The mean ε₂ of the transitions between bands is already over 1 at 0.3 eV, the lowest energy that is looked at, so no onset is given. A clear window, in which it stays under 1 just above the plasmon, is looked for only where the plasmon lies under 5 eV.", "At 633 nm, depending on the polarisation, it reflects 57% across c and 60% along c, a contrast of 3 points.", "The absorption of a small sphere of it in water has no strong, clear peak between 0.5 and 5 eV, but rises to 73 μm² per μm³ by 5 eV. The sphere's plasmon needs ε₁ near −3.5 and a small ε₂.", "From 2.82 eV to 3.58 eV, ε₁ is negative for one polarisation and positive for another, and that is the widest of several such stretches. But to count as hyperbolic it has to be larger in size than ε₂ in both, and no such range is 0.05 eV wide. Within that stretch it comes nearest at 3.18 eV, where ε is 1.3 + 10i across c and −1.5 + 12i along c."]}, "run_times": {"this_property": ["r²SCAN single point with independent-particle optics (11 atoms, 539 k-points, 173 bands, k·p interpolation between the k-points): 3.3 min on 4 vCPUs (Intel Xeon)."]}}